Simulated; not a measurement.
{"formula": "Fe5O3F7", "space_group": "C2", "property": "magnetic ground state among collinear orders", "method": {"name": "r²SCAN+U (U = 2.5 eV on Fe)", "program": "dft", "known_error": "On oxides and halides with a U in our tests, it told rightly whether a magnet has a net moment or is an antiferromagnet in 158 of 184, missed measured ordered moments by 0.3 μB on average, and gave an order to 10 of 11 that really have none. Its competing phases and elements may have used any of our builds. Put on one zero, their energies agreed within 0.13 meV per atom in nine of ten, but about one magnetic run in fifty ended in another state."}, "notes": ["The moments are spins alone, and a site's is that within a sphere whose radius is about 0.4 of its atom's shortest bond.", "A label such as Fe1 counts that element's sites, in the structure's order.", "In our tests on five chlorides and bromides, the gap in r²SCAN with a U was up to 1.5 eV too narrow. We have tested no fluoride, whose gap may be several eV too narrow."], "caution": "Some of these results are doubtful; see the notes after them.", "values": {"magnetic_order": "ferrimagnetic", "kind_of_order_is_decided_in_this_method": false, "net_moment_μB_per_formula_unit": 3.0, "magnetisation_T": 0.2, "site_moments_μB": {"Fe1": -3.98, "Fe2": -3.87, "Fe3": 3.4, "Fe4": 3.85, "Fe5": -3.84, "Fe6": 3.33, "O1": 0.03, "O2": 0.03, "O3": -0.24, "F2": -0.04, "F5": 0.05, "F6": -0.09}, "list_of_orders": [{"order": "the ground state's order (spins opposed in none of the Fe1–Fe5 pairs at 3.02 Å, all of the Fe2–Fe4 pairs at 3.13 Å, none of the Fe3–Fe3 pairs at 3.17 Å, all of the Fe3–Fe5 pairs at 3.21 Å, all of the Fe5–Fe6 pairs at 3.41 Å, all of the Fe4–Fe5 pairs at 3.46 Å, all of the Fe1–Fe6 pairs at 3.58 Å, all of the Fe4–Fe5 pairs at 3.73 Å and all of the Fe1–Fe3 pairs at 6.23 Å)", "energy_meV_per_magnetic_atom": -125}, {"order": "spins opposed in none of the Fe1–Fe5 pairs at 3.02 Å, none of the Fe2–Fe4 pairs at 3.13 Å, none of the Fe3–Fe3 pairs at 3.17 Å, none of the Fe3–Fe5 pairs at 3.21 Å, all of the Fe5–Fe6 pairs at 3.41 Å, all of the Fe4–Fe5 pairs at 3.46 Å, all of the Fe1–Fe6 pairs at 3.58 Å, all of the Fe4–Fe5 pairs at 3.73 Å and none of the Fe1–Fe3 pairs at 6.23 Å", "energy_meV_per_magnetic_atom": -124}, {"order": "spins opposed in none of the Fe1–Fe5 pairs at 3.02 Å, all of the Fe2–Fe4 pairs at 3.13 Å, all of the Fe3–Fe3 pairs at 3.17 Å, half of the Fe3–Fe5 pairs at 3.21 Å, all of the Fe5–Fe6 pairs at 3.41 Å, all of the Fe4–Fe5 pairs at 3.46 Å, all of the Fe1–Fe6 pairs at 3.58 Å, all of the Fe4–Fe5 pairs at 3.73 Å and half of the Fe1–Fe3 pairs at 6.23 Å", "energy_meV_per_magnetic_atom": -124}, {"order": "parallel spins", "energy_meV_per_magnetic_atom": 0}]}, "structure": {"cell": {"a": 6.713, "b": 6.588, "c": 15.586, "beta": 90.16}, "sites": [["Fe", "2a", 0, 0, 0], ["Fe", "2b", 0, 0.4805, 0.5], ["Fe", "4c", 0.0016, 0.0227, 0.6015], ["Fe", "4c", 0.0021, 0.481, 0.2992], ["Fe", "4c", 0.0093, 0.0284, 0.1923], ["Fe", "4c", 0.0333, 0.4997, 0.895], ["O", "4c", 0.0006, 0.3223, 0.4], ["O", "4c", 0.0024, 0.3062, 0.7941], ["O", "4c", 0.1791, 1.0021, 0.0968], ["F", "2a", 0, 0.2997, 0], ["F", "2a", 0, 0.7003, 0], ["F", "4c", -0.0002, 0.7127, 0.4006], ["F", "4c", 0.0056, 0.7168, 0.7888], ["F", "4c", 0.2014, 0.0107, 0.7075], ["F", "4c", 0.2083, 0.0042, 0.9009], ["F", "4c", 0.2014, 0.0096, 0.294], ["F", "4c", 0.2078, 0.0176, 0.4998]], "relaxed_in": "r²SCAN+U (U = 2.5 eV on Fe)", "starting_structure": "a calculated one from the Materials Project"}, "ground_state": {"method": "r²SCAN+U", "program": "dft", "energy_above_hull_meV_per_atom": 36}, "notes_on_the_results": {"notes": ["By their coarse meshes of k-points, the list's energies can be several meV off.", "The magnetic order is undecided, since the lowest states are too close to rank with confidence. One of them has opposed spins and no net moment, and the values are for another. Spins are parallel out to 3.04 Å, and opposed in all of the Fe2–Fe4 pairs at 3.13 Å and in none of the Fe3–Fe3 pairs at 3.16 Å. The pairs that F bridges at over 140° are Fe–F–Fe at 3.97 Å (146°), all opposed.", "This is the lowest state found from 88 collinear starts. The list's distances and energies, per Fe, are from rougher runs with fewer k-points, on the structure relaxed from parallel spins. With the two compared states relaxed and with the full k-points, this state lies 133 meV per Fe below parallel spins. The gap depends on the order: in r²SCAN+U and on the same k-points, another state, with opposed spins and no net moment, has a gap that is 0.06 eV narrower. The list leaves out further states, from −122 up.", "The electrons with a U may settle in several states, and this is the lowest that a search found in this cell."]}}